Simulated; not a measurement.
{"formula": "Ge4As2Te7", "space_group": "R-3m", "property": "vacancy", "of": {"defect": "As vacancy", "charge": 0}, "method": {"name": "r²SCAN+rVV10 supercell, relaxed in a fixed cell", "program": "dft", "known_error": "In 25 pure metals the vacancy's energy was 0.3 eV from the measured one on average and up to 1.1 eV off, and five vacancies other than O's in compounds with a gap were 0.2 to 1.1 eV too low; no alloy or metallic compound was checked, and of magnetic compounds only two oxides, whose O vacancies were 0.3 and 0.9 eV too high."}, "notes": ["Only the neutral defect was calculated, though in a crystal with a gap a charged one may cost less.", "The values leave out spin–orbit coupling.", "The remaining notes are on the crystal's structure and ground state.", "With spin–orbit coupling a gap in r²SCAN+rVV10 is usually too narrow, so it needn't be nearer the real one than the gap without."], "caution": "The crystal's structure or ground state is in some doubt; see the notes after the results.", "structure": {"cell": {"a": 4.141, "c": 71.052}, "sites": [["Ge", "6c", 0, 0, 0.0737], ["Ge", "6c", 0, 0, 0.3088], ["As", "6c", 0, 0, 0.4569], ["Te", "3a", 0, 0, 0], ["Te", "6c", 0, 0, 0.145], ["Te", "6c", 0, 0, 0.2358], ["Te", "6c", 0, 0, 0.3822]], "relaxed_in": "r²SCAN+rVV10", "starting_structure": "a calculated one from the Materials Project"}, "values": {"formation_energy_with_its_atom_put_in_its_element_eV": null, "element_as": null, "change_of_net_moment_muB": null}, "ground_state": {"method": "r²SCAN+rVV10", "program": "dft", "energy_above_hull_meV_per_atom": 38, "magnetic_order": "none"}, "notes_on_the_results": {"notes": ["Its energy isn't settled. The crystal itself has a lower form, into which the defect lets it relax. With the atom put back, the supercell of 91 atoms relaxes to 7 meV per atom under the crystal, or 0.59 eV in all. There As has moved furthest, by 0.26 Å, and to within 0.1 Å the space group is Cm. The electrons or holes that it frees crowd the bands of so small a supercell, which can make its energy far too high. In a supercell of 91 atoms that repeats every 11.0 Å, the calculation gave −0.46 eV for the vacancy, against grey As (space group R-3m). That is after 0.79 eV was taken off, by an estimate, for electrons or holes that crowd the bands. The vacancy is set against the supercell relaxed without it, which lies 0.59 eV under the undistorted crystal. A lone vacancy's energy in this crystal may be very different, so nothing here counts as a value. A learned potential (PET-OMat) gave DFT its first guess.", "The remaining notes are on the crystal's structure and ground state.", "In r²SCAN+rVV10, a gap as narrow as this crystal's is often half the real one, or less."]}, "run_times": {"this_property": ["The learned potential PET-OMat, relaxations of a supercell with a vacancy (90 atoms, 1 defect position): 56 s on 16 vCPUs (Intel Xeon).", "r²SCAN+rVV10 relaxation in a fixed cell, 3 runs (9 k-points): from 4.4 min (91 atoms, 8 steps) to 8.5 min (90 atoms, 14 steps) on 16 vCPUs (AMD EPYC), summing to 21 min.", "r²SCAN+rVV10 single point, 9 runs: from 15 s (13 atoms, 63 k-points) to 4.5 min (90 atoms, 9 k-points, spin-polarised) on 16 vCPUs (AMD EPYC), summing to 25 min.", "Together these used 12 vCPU-hours.", "Its runs, timed or not, include those on the perfect crystal, but not any shared ones behind its element's energy."]}}